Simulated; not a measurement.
{"material": "amorphous Zr₀.₆Ta₀.₄O₂.₂ on GaAs", "family": "amorphous insulators on silicon, germanium and other cubic channels", "design": {"channel": "GaAs", "host": "Zr", "guest": "Ta", "share": 0.4, "nitrogen": 0}, "what": "one cell of amorphous Zr₀.₆Ta₀.₄O₂.₂", "formula": "Ta12Zr18O66", "method": "Quenched from the melt with the learned potential PET-MAD, which also gave the vibrations, and relaxed with its cell in r²SCAN (our DFT code). The gap with vibrations is from one snapshot, so its difference from the gap at rest is noisy. A gap is at Γ. It passes over one filled level for every 20 anions, and up to as many empty ones that are spread over fewer than ten atoms. The optical permittivity is from r²SCAN in VASP.", "check_against_measurements": {"summary": "This method failed its check, against internal photoemission from one group on 12 channels and photoemission from seven groups on silicon. Between channels, a change in the insulator's conduction edge over the channel's valence edge was 0.68 eV off (root mean square), where 0.5 was allowed and predicting no change gives 0.70. A change of insulator was 0.69 eV off for electrons, against 0.64, and 0.87 for holes, against 0.92. Without silica, both were about twice as far off as predicting no change. Against internal photoemission, the conduction edges of insulators other than silica lay 0.5 eV too low on silicon, on average, and 0.5 eV too high on germanium. Barriers for holes were 0.7 eV too high on average, and Al₂O₃'s and HfO₂'s on silicon 0.9 to 2.3 eV too high. Nine of the alloy channels weren't compared, SiGe among them. The channel's gap, which the barrier for electrons subtracts, is unchecked, as are the density, the permittivity and the bonds.", "properties": {}}, "caveats": ["By our own rule, a cell is partly crystallised if its cations' strongest Bragg peak is over half a perfect crystal's. Glassy ones have 0.15 to 0.4 of it, and some lie between.", "The hybrid's gaps of these glasses can miss those of real films by about 2 eV either way. Silica's is 9.9 eV against a measured 8.9 (Afanas'ev and Stesmans, 2000)."], "quench_ps": 13.8, "partly_crystallised": false, "density_g_cm3": 6.116, "optical_permittivity_zz": 4.299, "gap_ev": {"r2scan": 4.052, "hse06": 5.104, "dielectric_dependent_pbe0": 5.711, "dielectric_dependent_pbe0_with_vibrations": 5.198}, "cations": {"Ta": {"anions_around": 5.75, "median_bond_angstrom": 1.972}, "Zr": {"anions_around": 6.333, "median_bond_angstrom": 2.12}}, "largest_force_left_ev_angstrom": 0.055, "structure_from_learned_potential": {"lattice_angstrom": [[10.967, 0.0, 0.0], [0.0, 10.967, 0.0], [0.0, 0.0, 10.967]], "sites_fractional": [["O", 0.2198, 0.2296, 0.5684], ["O", 0.5413, 0.6777, 0.9091], ["Ta", 0.1794, 0.8905, 0.1903], ["Ta", 0.5122, 0.4133, 0.1971], ["O", 0.6805, 0.4458, 0.5807], ["O", 0.2235, 0.4936, 0.9984], ["O", 0.5393, 0.863, 0.7319], ["O", 0.7238, 0.9915, 0.8266], ["Zr", 0.3815, 0.9182, 0.8323], ["Ta", 0.8634, 0.1126, 0.453], ["O", 0.3988, 0.9062, 0.5047], ["Zr", 0.5466, 0.996, 0.5923], ["O", 0.0508, 0.5583, 0.1543], ["Ta", 0.8441, 0.4496, 0.5337], ["O", 0.8117, 0.5864, 0.1098], ["O", 0.7593, 0.773, 0.6813], ["Zr", 0.1032, 0.5169, 0.6048], ["O", 0.5909, 0.1354, 0.9762], ["O", 0.8366, 0.5311, 0.3719], ["O", 0.3753, 0.4818, 0.2603], ["Zr", 0.1574, 0.0994, 0.9263], ["O", 0.5766, 0.2488, 0.6969], ["O", 0.6207, 0.8772, 0.4596], ["Zr", 0.1662, 0.6702, 0.999], ["Zr", 0.947, 0.0738, 0.1448], ["O", 0.646, 0.782, 0.1065], ["Ta", 0.6939, 0.9114, 0.9755], ["O", 0.4775, 0.1399, 0.4891], ["O", 0.3426, 0.0719, 0.9429], ["O", 0.7848, 0.7697, 0.9285], ["O", 0.0178, 0.1717, 0.4204], ["O", 0.9721, 0.1271, 0.9514], ["Ta", 0.1539, 0.2909, 0.4213], ["Zr", 0.8844, 0.6842, 0.7862], ["Zr", 0.8434, 0.9719, 0.6932], ["O", 0.0548, 0.6832, 0.3448], ["O", 0.8314, 0.7766, 0.2858], ["Zr", 0.4552, 0.0885, 0.0939], ["O", 0.9999, 0.3903, 0.928], ["O", 0.5849, 0.3648, 0.3408], ["Zr", 0.2153, 0.563, 0.3011], ["Zr", 0.0666, 0.3708, 0.1004], ["Ta", 0.9052, 0.63, 0.2519], ["Zr", 0.6721, 0.885, 0.2818], ["O", 0.6283, 0.4226, 0.016], ["O", 0.2508, 0.1618, 0.3528], ["O", 0.9538, 0.2492, 0.1738], ["O", 0.7961, 0.9817, 0.0871], ["O", 0.5734, 0.0131, 0.2093], ["O", 0.5253, 0.655, 0.569], ["O", 0.3085, 0.7765, 0.719], ["O", 0.5125, 0.9127, 0.9796], ["O", 0.8041, 0.0614, 0.3068], ["O", 0.1475, 0.9424, 0.5828], ["Zr", 0.0543, 0.8497, 0.437], ["Ta", 0.1472, 0.8177, 0.7094], ["O", 0.3108, 0.6734, 0.4203], ["O", 0.2659, 0.7069, 0.1772], ["Zr", 0.2906, 0.0698, 0.5078], ["O", 0.0714, 0.8017, 0.0821], ["O", 0.5091, 0.7682, 0.2871], ["O", 0.2072, 0.4707, 0.7412], ["O", 0.7785, 0.28, 0.8532], ["O", 0.1825, 0.9379, 0.8361], ["O", 0.0766, 0.6751, 0.8292], ["O", 0.9285, 0.1286, 0.6927], ["O", 0.4095, 0.3426, 0.8684], ["O", 0.7141, 0.084, 0.565], ["O", 0.9665, 0.8562, 0.7539], ["O", 0.7327, 0.57, 0.8316], ["O", 0.1035, 0.707, 0.5763], ["O", 0.1987, 0.2655, 0.0232], ["O", 0.9058, 0.9471, 0.5098], ["O", 0.3467, 0.93, 0.1506], ["O", 0.5321, 0.5853, 0.1259], ["Ta", 0.94, 0.2669, 0.8152], ["Zr", 0.6039, 0.6905, 0.7286], ["O", 0.3168, 0.7646, 0.9583], ["O", 0.449, 0.2681, 0.1373], ["O", 0.9097, 0.5894, 0.6198], ["Zr", 0.4475, 0.7629, 0.0971], ["O", 0.134, 0.0408, 0.1061], ["Zr", 0.6111, 0.2743, 0.5236], ["Ta", 0.6699, 0.5968, 0.005], ["O", 0.0108, 0.4048, 0.4737], ["Ta", 0.2455, 0.3688, 0.8756], ["O", 0.3851, 0.0381, 0.6897], ["O", 0.2142, 0.8994, 0.3627], ["O", 0.942, 0.3803, 0.6826], ["O", 0.1425, 0.2368, 0.8026], ["Ta", 0.4519, 0.7544, 0.4494], ["O", 0.2206, 0.4629, 0.4735], ["O", 0.7969, 0.2782, 0.4749], ["O", 0.1612, 0.3813, 0.2656], ["Zr", 0.5947, 0.2823, 0.8783], ["O", 0.0166, 0.9423, 0.2715]]}, "structure_after_r2scan": {"lattice_angstrom": [[11.04, -0.216, 0.227], [-0.216, 10.693, 0.306], [0.227, 0.306, 11.217]], "sites_fractional": [["O", 0.2103, 0.2068, 0.5904], ["O", 0.5247, 0.6669, 0.9168], ["Ta", 0.1848, 0.8749, 0.2073], ["Ta", 0.4788, 0.4054, 0.193], ["O", 0.6891, 0.4794, 0.5234], ["O", 0.2367, 0.5072, 0.9888], ["O", 0.5412, 0.8598, 0.7279], ["O", 0.7407, 0.9912, 0.832], ["Zr", 0.3822, 0.9154, 0.8265], ["Ta", 0.8436, 0.1057, 0.4372], ["O", 0.3985, 0.8975, 0.5063], ["Zr", 0.5545, 0.9879, 0.5819], ["O", 0.0724, 0.5501, 0.1504], ["Ta", 0.8516, 0.4627, 0.4855], ["O", 0.8176, 0.5946, 0.0927], ["O", 0.7433, 0.7304, 0.6728], ["Zr", 0.0942, 0.517, 0.6279], ["O", 0.5748, 0.1648, 0.9404], ["O", 0.8875, 0.5251, 0.3308], ["O", 0.3171, 0.4477, 0.218], ["Zr", 0.1677, 0.1057, 0.9246], ["O", 0.5942, 0.2956, 0.6817], ["O", 0.6203, 0.882, 0.4425], ["Zr", 0.155, 0.6699, 0.002], ["Zr", 0.9595, 0.0509, 0.1422], ["O", 0.6427, 0.7619, 0.0987], ["Ta", 0.698, 0.9026, 0.9762], ["O", 0.4931, 0.144, 0.4867], ["O", 0.3459, 0.065, 0.9323], ["O", 0.7632, 0.7501, 0.911], ["O", 0.0002, 0.1686, 0.4327], ["O", 0.986, 0.1281, 0.9617], ["Ta", 0.1375, 0.2834, 0.4553], ["Zr", 0.8658, 0.6536, 0.7707], ["Zr", 0.8653, 0.9998, 0.7004], ["O", 0.072, 0.7035, 0.3342], ["O", 0.8232, 0.7664, 0.2761], ["Zr", 0.465, 0.0843, 0.068], ["O", 0.0041, 0.377, 0.9858], ["O", 0.538, 0.3924, 0.3436], ["Zr", 0.2005, 0.5594, 0.3132], ["Zr", 0.1079, 0.3556, 0.1262], ["Ta", 0.9255, 0.6552, 0.2032], ["Zr", 0.679, 0.8771, 0.264], ["O", 0.6111, 0.4184, 0.042], ["O", 0.2469, 0.1815, 0.3728], ["O", 0.9896, 0.2195, 0.1864], ["O", 0.8206, 0.9452, 0.0768], ["O", 0.6067, 0.9924, 0.1402], ["O", 0.5093, 0.6517, 0.575], ["O", 0.2985, 0.7747, 0.7318], ["O", 0.5149, 0.9068, 0.9637], ["O", 0.7985, 0.0452, 0.294], ["O", 0.1469, 0.9455, 0.5826], ["Zr", 0.0562, 0.8532, 0.45], ["Ta", 0.1393, 0.818, 0.7206], ["O", 0.3207, 0.6594, 0.4092], ["O", 0.261, 0.708, 0.1787], ["Zr", 0.298, 0.0695, 0.5131], ["O", 0.0411, 0.7783, 0.1079], ["O", 0.5107, 0.7731, 0.2808], ["O", 0.228, 0.4969, 0.7407], ["O", 0.7903, 0.2909, 0.871], ["O", 0.1736, 0.9526, 0.8225], ["O", 0.0687, 0.6826, 0.8433], ["O", 0.947, 0.156, 0.7274], ["O", 0.4311, 0.3836, 0.8545], ["O", 0.7296, 0.0712, 0.5806], ["O", 0.9504, 0.8389, 0.7372], ["O", 0.7013, 0.5394, 0.8383], ["O", 0.1072, 0.7082, 0.5848], ["O", 0.23, 0.2654, 0.0205], ["O", 0.9064, 0.9519, 0.5127], ["O", 0.352, 0.9305, 0.1575], ["O", 0.5079, 0.5835, 0.1326], ["Ta", 0.9545, 0.2908, 0.851], ["Zr", 0.5826, 0.6763, 0.7338], ["O", 0.303, 0.7821, 0.9678], ["O", 0.4532, 0.2383, 0.158], ["O", 0.907, 0.5879, 0.5863], ["Zr", 0.4405, 0.7648, 0.0964], ["O", 0.1408, 0.0094, 0.0934], ["Zr", 0.5988, 0.3084, 0.5075], ["Ta", 0.6546, 0.5966, 0.0109], ["O", 0.9907, 0.3731, 0.5434], ["Ta", 0.2668, 0.3917, 0.8717], ["O", 0.3958, 0.037, 0.6794], ["O", 0.221, 0.9112, 0.366], ["O", 0.9666, 0.4579, 0.7659], ["O", 0.1502, 0.2647, 0.8146], ["Ta", 0.4551, 0.7515, 0.446], ["O", 0.2016, 0.4576, 0.4889], ["O", 0.7769, 0.2773, 0.4495], ["O", 0.1066, 0.3861, 0.3092], ["Zr", 0.6121, 0.324, 0.8584], ["O", 0.0238, 0.9387, 0.2817]]}, "run_times": ["r²SCAN and HSE06 on the channel's crystal in our DFT code (8 atoms): 46 s on 16 vCPUs (Intel Xeon).", "melt, quench and vibrations of the glass with PET-MAD, 6 runs (96 atoms): 2,016 to 2,925 s each on 4 vCPUs (AMD EPYC).", "r²SCAN relaxation of the glass in our DFT code, 6 runs (96 atoms): 234 to 653 s each on 16 vCPUs (AMD EPYC, Intel Xeon).", "levels of the glass in our DFT code, once with HSE06 and twice with dielectric-dependent PBE0, 6 runs (96 atoms): 194 to 673 s each on 16 vCPUs (AMD EPYC, Intel Xeon).", "melt and quench of the insulator on the channel with PET-MAD, 10 runs (228 atoms): 960 to 3,645 s each on 16 vCPUs (AMD EPYC).", "r²SCAN relaxation of the stack in our DFT code, 10 runs (228 atoms): 246 to 506 s each on 16 vCPUs (AMD EPYC, Intel Xeon)."]}